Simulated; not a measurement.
{"formula": "NdGaO3", "space_group": "Pnma", "property": "relaxed structure and ground state", "method": {"name": "r²SCAN", "program": "our DFT code", "in_general": "The crystal is relaxed with density functional theory in our DFT code, a plane-wave PAW code, using r²SCAN, a meta-GGA functional, with spin. DFT starts from a learned potential's guess (PET-MAD or PET-OMat) where that lies near the starting structure, and from the starting structure too where the guess goes far. A few collinear magnetic orders are tried wherever a moment survives, and the relaxation keeps the starting symmetry unless such an order lowers it. All this is at 0 K, for perfectly ordered crystals, without zero-point energy, spin–orbit coupling, a Hubbard U or long-range dispersion forces.", "caveats": ["Holding 4f in the core leaves false steps in formation energy. Beyond La's own error against measurement, our sesquioxides in plain r²SCAN are bound too weakly by 0.4 eV for each Pr, 0.25 for Nd and 0.1 for Sm, and too strongly by up to 0.1 for Tb to Er and 0.2 for Tm.", "The steps are smaller in alloys. The energy above competing phases mostly cancels these steps. A frozen 4f shell overstates the lanthanides' contraction. In our r²SCAN tests against measured cells, insulators' volumes were typically 2% too large with Pr or Nd and 1 to 2% too small with Dy to Tm, against 0.5% too large with Y, La or Lu.", "Our PAW files hold the 4f electrons of Nd in the core, as those of a trivalent ion, so its 4f moments and levels are left out unless a method treats that shell by name."]}, "notes": ["Nd is calculated as trivalent, with its 4f electrons held in the core, so their moment and levels are left out. Its PAW file is pslibrary's, regenerated by Quantum ESPRESSO 7.5's atomic code with an added f projector that was set by agreement with VASP.", "Holding 4f in the core leaves false steps in formation energy. Beyond La's own error against measurement, our sesquioxides in plain r²SCAN are bound too weakly by 0.4 eV for each Pr, 0.25 for Nd and 0.1 for Sm, and too strongly by up to 0.1 for Tb to Er and 0.2 for Tm. Gd's and Lu's, with 4f in the valence, are 0.15 and 0.2 too weak on that scale. The steps are smaller in alloys. The energy above competing phases mostly cancels these steps. A frozen 4f shell overstates the lanthanides' contraction. In our r²SCAN tests against measured cells, insulators' volumes were typically 2% too large with Pr or Nd and 1 to 2% too small with Dy to Tm, against 0.5% too large with Y, La or Lu."], "structure": {"cell": {"a": 5.516, "b": 7.721, "c": 5.433}, "sites": [["Nd", "4c", 0.0445, 0.25, 0.4893], ["Ga", "4a", 0, 0, 0], ["O", "4c", 0.4823, 0.25, 0.5802], ["O", "8d", 0.2117, 0.543, 0.7126]], "relaxed_in": "r²SCAN", "starting_structure": "a measured one from the Crystallography Open Database", "before_relaxation": {"space_group": "Pnma", "cell": {"a": 5.495, "b": 7.687, "c": 5.418}, "sites": [["Nd", "4c", 0.0427, 0.25, 0.4909], ["Ga", "4a", 0, 0, 0], ["O", "4c", 0.4819, 0.25, 0.5803], ["O", "8d", 0.2092, 0.5426, 0.7098]]}}, "values": {"volume_Å3_per_atom": 11.57, "density_g_per_cm3": 7.52, "formation_energy_eV_per_atom": -2.927, "band_gap_eV": 4.57, "least_direct_gap_eV": 4.69, "magnetic_order_without_4f_moments": "none"}, "measured": ["Measured at an unlisted temperature: a = 5.495 Å, b = 7.687 Å and c = 5.418 Å (Vasylechko et al., Journal of Alloys and Compounds 297, 46, 2000; COD 1522094). The relaxed volume is 1.1% larger. In the measured cell, the relaxed fractional coordinates put every atom within 0.03 Å of its measured place."], "notes_on_the_results": {"notes": ["Relaxed NdGaO₃: space group Pnma, 20 atoms in the primitive cell, 11.57 Å³ per atom, 7.52 g/cm³", "Neighbours: Nd has 8 O at 2.36 to 2.73 Å [2 more O at 3.11 to 3.14 Å]. Ga has 6 O (4 at 1.98 and 2 at 1.99 Å) [GaO₆ octahedron]. O1 has 2 Ga at 1.98 Å (154° apart) and 2 Nd at 2.36 and 2.47 Å. O2 has 2 Ga at 1.98 and 1.99 Å (154° apart) and 3 Nd (1 at 2.40, 1 at 2.57 and 1 at 2.73 Å). The shortest Nd–Ga distance is 3.17 Å, Nd–Nd 3.79 Å and Ga–Ga 3.86 Å.", "Formation energy: −2.927 eV per atom, from double hcp Nd (space group P6_3/mmc), α-Ga (space group Cmce) and O₂ molecules.", "Magnetism: no moments survive from a start with parallel spins. Nd's 4f moment is left out, since its 4f electrons are held in the core.", "Band gap (r²SCAN): 4.57 eV, indirect, from the zone-boundary point k = (0.5, 0, 0.5) to Γ. The least direct gap is 4.69 eV, at Γ. Here k is in the reciprocal axes of the conventional cell."]}, "run_times": {"this_calculation": ["The learned potential PET-OMat, first guess at the structure, which DFT may not use (20 atoms): 8 s on 4 vCPUs (AMD EPYC).", "Our DFT code, r²SCAN single point, 2 runs (20 atoms): 20 s (180 k-points) and 21 s (36 k-points, spin-polarised) on 4 vCPUs (Intel Xeon).", "Our DFT code, r²SCAN relaxation (20 atoms, 36 k-points, 5 steps): 15 s on 4 vCPUs (Intel Xeon 6975P-C).", "Our DFT code, r²SCAN single point with band energies, 2 runs (20 atoms, 36 k-points): 5 s (bands at 15 k-points) and 15 s (bands at 72 k-points) on 4 vCPUs (AMD EPYC).", "Together these used 5.6 vCPU-minutes."]}}